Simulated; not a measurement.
{"series": "Competing phases: rutile TiO₂ with n times 1 Hf for Ti, with its cations in a quasi-random order, stress-free", "what_changes": "the share", "about": "These values are gathered from the members' own records, and the series may have further members that aren't given here. A pair of members is compared in the methods that have both. The methods disagree on it if two put it in opposite orders, each by more than any stated margin, and it's otherwise too close to tell if one is within that margin. Signs are counted likewise. A percentage is null where the mean size is within the margin. Agreement between methods doesn't show that they're right.", "quantities": [{"quantity": "the anatase phase's energy over the rutile one's, in meV per formula unit", "methods_and_checks": [{"for": ["n = 0"], "about": "DFT in VASP at 0 K, in small ordered cells, from structures that the learned potential PET-MAD proposed. Each functional has its own relaxations, but for HSE06, which is on the r²SCAN+rVV10 structures. Of the checks against measurements that bear on such cells, r²SCAN+rVV10 passed none and missed 1, as the members' records say. Every method here puts undoped anatase, brookite and α-PbO₂-type TiO₂ below rutile, though all three are measured to lie above it."}, {"for": ["n = 1 in 16 formula units, Ti₁₅HfO₃₂", "n = 1 in 8 formula units, Ti₇HfO₁₆", "n = 2 in 8 formula units, Ti₆Hf₂O₁₆", "n = 3 in 8 formula units, Ti₅Hf₃O₁₆", "n = 4 in 8 formula units, Ti₄Hf₄O₁₆", "n = 5 in 8 formula units, Ti₃Hf₅O₁₆", "n = 6 in 8 formula units, Ti₂Hf₆O₁₆"], "about": "DFT in VASP at 0 K, in small ordered cells, from structures that the learned potential PET-MAD proposed. Each functional has its own relaxations, but for HSE06, which is on the r²SCAN+rVV10 structures. Of the checks against measurements that bear on such cells, r²SCAN+rVV10 passed none and missed 1, as the members' records say. A doped cell is one arrangement in one shape of cell, either of which can decide the sign of a change. Every method here puts undoped anatase, brookite and α-PbO₂-type TiO₂ below rutile, though all three are measured to lie above it."}], "members": [{"member": "n = 0", "r²SCAN+rVV10": -4.3, "PBEsol": -62.8, "LDA": -34.6, "HSE06": -91.3}, {"member": "n = 1 in 16 formula units, Ti₁₅HfO₃₂", "r²SCAN+rVV10": -2.2, "PBEsol": -62.1, "LDA": -33.6, "HSE06": -93.7}, {"member": "n = 1 in 8 formula units, Ti₇HfO₁₆", "r²SCAN+rVV10": -3.3, "PBEsol": -62.9, "LDA": -36.8, "HSE06": -90.9}, {"member": "n = 2 in 8 formula units, Ti₆Hf₂O₁₆", "note": "As the cell repeats, its added Hf atoms form endless rows of sites under 4.7 Å apart.", "r²SCAN+rVV10": -2.6, "PBEsol": -64.5, "LDA": -38.2, "HSE06": -92.0}, {"member": "n = 3 in 8 formula units, Ti₅Hf₃O₁₆", "note": "As the cell repeats, its added Hf atoms form endless rows of sites under 4.7 Å apart.", "r²SCAN+rVV10": 1.2, "PBEsol": -62.3, "LDA": -38.4, "HSE06": -88.6}, {"member": "n = 4 in 8 formula units, Ti₄Hf₄O₁₆", "note": "As the cell repeats, its added Hf atoms form an endless network of sites under 4.7 Å apart.", "r²SCAN+rVV10": 5.3, "PBEsol": -62.5, "LDA": -36.8, "HSE06": -86.3}, {"member": "n = 5 in 8 formula units, Ti₃Hf₅O₁₆", "note": "As the cell repeats, its remaining Ti atoms form endless rows of sites under 4.7 Å apart.", "r²SCAN+rVV10": 13.6, "PBEsol": -55.5, "LDA": -30.4, "HSE06": -81.6}, {"member": "n = 6 in 8 formula units, Ti₂Hf₆O₁₆", "note": "As the cell repeats, its remaining Ti atoms form endless rows of sites under 4.7 Å apart.", "r²SCAN+rVV10": 18.8, "PBEsol": -53.8, "LDA": -27.3, "HSE06": -79.9}], "agreement": {"margin": 1.5, "all methods": {"on_each_member's_sign": {"agree": 4, "disagree": 3, "too_close_to_tell": 1}, "on_each_pair's_order": {"agree": 13, "disagree": 9, "too_close_to_tell": 6}}, "PBEsol against r²SCAN+rVV10": {"on_each_member's_sign": {"agree": 4, "disagree": 3, "too_close_to_tell": 1}, "on_each_pair's_order": {"agree": 15, "disagree": 1, "too_close_to_tell": 12}, "mean_difference": -64.1, "mean_absolute_difference_as_percent_of_the_mean_size": 999.8, "mean_absolute_difference_in_changes_between_members_as_percent_of_their_mean_size": 62.8}, "LDA against r²SCAN+rVV10": {"on_each_member's_sign": {"agree": 4, "disagree": 3, "too_close_to_tell": 1}, "on_each_pair's_order": {"agree": 14, "disagree": 6, "too_close_to_tell": 8}, "mean_difference": -37.8, "mean_absolute_difference_as_percent_of_the_mean_size": 589.9, "mean_absolute_difference_in_changes_between_members_as_percent_of_their_mean_size": 74.4}, "HSE06 against r²SCAN+rVV10": {"on_each_member's_sign": {"agree": 4, "disagree": 3, "too_close_to_tell": 1}, "on_each_pair's_order": {"agree": 22, "disagree": 1, "too_close_to_tell": 5}, "mean_difference": -91.3, "mean_absolute_difference_as_percent_of_the_mean_size": 1424.6, "mean_absolute_difference_in_changes_between_members_as_percent_of_their_mean_size": 46.9}}}, {"quantity": "the brookite phase's energy over the rutile one's, in meV per formula unit", "methods_and_checks": [{"for": ["n = 0"], "about": "DFT in VASP at 0 K, in small ordered cells, from structures that the learned potential PET-MAD proposed. Each functional has its own relaxations, but for HSE06, which is on the r²SCAN+rVV10 structures. Of the checks against measurements that bear on such cells, r²SCAN+rVV10 passed none and missed 1, as the members' records say. Every method here puts undoped anatase, brookite and α-PbO₂-type TiO₂ below rutile, though all three are measured to lie above it."}, {"for": ["n = 1 in 16 formula units, Ti₁₅HfO₃₂", "n = 1 in 8 formula units, Ti₇HfO₁₆", "n = 2 in 8 formula units, Ti₆Hf₂O₁₆", "n = 3 in 8 formula units, Ti₅Hf₃O₁₆", "n = 4 in 8 formula units, Ti₄Hf₄O₁₆", "n = 5 in 8 formula units, Ti₃Hf₅O₁₆", "n = 6 in 8 formula units, Ti₂Hf₆O₁₆"], "about": "DFT in VASP at 0 K, in small ordered cells, from structures that the learned potential PET-MAD proposed. Each functional has its own relaxations, but for HSE06, which is on the r²SCAN+rVV10 structures. Of the checks against measurements that bear on such cells, r²SCAN+rVV10 passed none and missed 1, as the members' records say. A doped cell is one arrangement in one shape of cell, either of which can decide the sign of a change. Every method here puts undoped anatase, brookite and α-PbO₂-type TiO₂ below rutile, though all three are measured to lie above it."}], "members": [{"member": "n = 0", "r²SCAN+rVV10": -15.7, "PBEsol": -41.3, "LDA": -31.4, "HSE06": -40.8}, {"member": "n = 1 in 16 formula units, Ti₁₅HfO₃₂", "r²SCAN+rVV10": -16.7, "PBEsol": -42.9, "LDA": -33.0, "HSE06": -44.6}, {"member": "n = 1 in 8 formula units, Ti₇HfO₁₆", "r²SCAN+rVV10": -20.3, "PBEsol": -45.1, "LDA": -37.5, "HSE06": -45.5}, {"member": "n = 2 in 8 formula units, Ti₆Hf₂O₁₆", "note": "As the cell repeats, its added Hf atoms form endless rows of sites under 4.7 Å apart.", "r²SCAN+rVV10": -21.4, "PBEsol": -47.1, "LDA": -38.9, "HSE06": -48.5}, {"member": "n = 3 in 8 formula units, Ti₅Hf₃O₁₆", "note": "As the cell repeats, its added Hf atoms form endless rows of sites under 4.7 Å apart.", "r²SCAN+rVV10": -13.0, "PBEsol": -37.9, "LDA": -33.7, "HSE06": -37.8}, {"member": "n = 4 in 8 formula units, Ti₄Hf₄O₁₆", "note": "As the cell repeats, its added Hf atoms form an endless network of sites under 4.7 Å apart.", "r²SCAN+rVV10": -17.6, "PBEsol": -45.3, "LDA": -41.3, "HSE06": -43.4}, {"member": "n = 5 in 8 formula units, Ti₃Hf₅O₁₆", "note": "As the cell repeats, its remaining Ti atoms form endless rows of sites under 4.7 Å apart.", "r²SCAN+rVV10": 0.0, "PBEsol": -28.2, "LDA": -22.9, "HSE06": -28.0}, {"member": "n = 6 in 8 formula units, Ti₂Hf₆O₁₆", "note": "As the cell repeats, its remaining Ti atoms form endless rows of sites under 4.7 Å apart.", "r²SCAN+rVV10": 8.5, "PBEsol": -22.5, "LDA": -15.3, "HSE06": -23.8}], "agreement": {"margin": 1.5, "all methods": {"on_each_member's_sign": {"agree": 6, "disagree": 1, "too_close_to_tell": 1}, "on_each_pair's_order": {"agree": 20, "disagree": 3, "too_close_to_tell": 5}}, "PBEsol against r²SCAN+rVV10": {"on_each_member's_sign": {"agree": 6, "disagree": 1, "too_close_to_tell": 1}, "on_each_pair's_order": {"agree": 24, "disagree": 0, "too_close_to_tell": 4}, "mean_difference": -26.8, "mean_absolute_difference_as_percent_of_the_mean_size": 189.1, "mean_absolute_difference_in_changes_between_members_as_percent_of_their_mean_size": 20.5}, "LDA against r²SCAN+rVV10": {"on_each_member's_sign": {"agree": 6, "disagree": 1, "too_close_to_tell": 1}, "on_each_pair's_order": {"agree": 21, "disagree": 3, "too_close_to_tell": 4}, "mean_difference": -19.7, "mean_absolute_difference_as_percent_of_the_mean_size": 139.4, "mean_absolute_difference_in_changes_between_members_as_percent_of_their_mean_size": 35.0}, "HSE06 against r²SCAN+rVV10": {"on_each_member's_sign": {"agree": 6, "disagree": 1, "too_close_to_tell": 1}, "on_each_pair's_order": {"agree": 24, "disagree": 0, "too_close_to_tell": 4}, "mean_difference": -27.0, "mean_absolute_difference_as_percent_of_the_mean_size": 191.0, "mean_absolute_difference_in_changes_between_members_as_percent_of_their_mean_size": 23.5}}}, {"quantity": "the α-PbO₂-type phase's energy over the rutile one's, in meV per formula unit", "methods_and_checks": [{"for": ["n = 0"], "about": "DFT in VASP at 0 K, in small ordered cells, from structures that the learned potential PET-MAD proposed. Each functional has its own relaxations, but for HSE06, which is on the r²SCAN+rVV10 structures. Of the checks against measurements that bear on such cells, r²SCAN+rVV10 passed none and missed 1, as the members' records say. Every method here puts undoped anatase, brookite and α-PbO₂-type TiO₂ below rutile, though all three are measured to lie above it."}, {"for": ["n = 1 in 16 formula units, Ti₁₅HfO₃₂", "n = 1 in 8 formula units, Ti₇HfO₁₆", "n = 2 in 8 formula units, Ti₆Hf₂O₁₆", "n = 3 in 8 formula units, Ti₅Hf₃O₁₆", "n = 4 in 8 formula units, Ti₄Hf₄O₁₆", "n = 5 in 8 formula units, Ti₃Hf₅O₁₆", "n = 6 in 8 formula units, Ti₂Hf₆O₁₆"], "about": "DFT in VASP at 0 K, in small ordered cells, from structures that the learned potential PET-MAD proposed. Each functional has its own relaxations, but for HSE06, which is on the r²SCAN+rVV10 structures. Of the checks against measurements that bear on such cells, r²SCAN+rVV10 passed none and missed 1, as the members' records say. A doped cell is one arrangement in one shape of cell, either of which can decide the sign of a change. Every method here puts undoped anatase, brookite and α-PbO₂-type TiO₂ below rutile, though all three are measured to lie above it."}], "members": [{"member": "n = 0", "r²SCAN+rVV10": -26.6, "PBEsol": -22.4, "LDA": -28.5, "HSE06": -6.2}, {"member": "n = 1 in 16 formula units, Ti₁₅HfO₃₂", "r²SCAN+rVV10": -33.6, "PBEsol": -29.3, "LDA": -35.8, "HSE06": -16.1}, {"member": "n = 1 in 8 formula units, Ti₇HfO₁₆", "r²SCAN+rVV10": -41.4, "PBEsol": -34.8, "LDA": -44.2, "HSE06": -20.8}, {"member": "n = 2 in 8 formula units, Ti₆Hf₂O₁₆", "note": "As the cell repeats, its added Hf atoms form endless rows of sites under 4.7 Å apart.", "r²SCAN+rVV10": -53.3, "PBEsol": -46.2, "LDA": -56.3, "HSE06": -32.2}, {"member": "n = 3 in 8 formula units, Ti₅Hf₃O₁₆", "note": "As the cell repeats, its added Hf atoms form endless rows of sites under 4.7 Å apart.", "r²SCAN+rVV10": -37.1, "PBEsol": -30.4, "LDA": -41.6, "HSE06": -14.8}, {"member": "n = 4 in 8 formula units, Ti₄Hf₄O₁₆", "note": "As the cell repeats, its added Hf atoms form an endless network of sites under 4.7 Å apart.", "r²SCAN+rVV10": -66.9, "PBEsol": -59.7, "HSE06": -41.2}, {"member": "n = 5 in 8 formula units, Ti₃Hf₅O₁₆", "note": "As the cell repeats, its remaining Ti atoms form endless rows of sites under 4.7 Å apart.", "r²SCAN+rVV10": -43.1, "PBEsol": -36.8, "HSE06": -19.9}, {"member": "n = 6 in 8 formula units, Ti₂Hf₆O₁₆", "note": "As the cell repeats, its remaining Ti atoms form endless rows of sites under 4.7 Å apart.", "r²SCAN+rVV10": -64.8, "PBEsol": -58.6, "LDA": -73.9, "HSE06": -44.4}], "agreement": {"margin": 1.5, "all methods": {"on_each_member's_sign": {"agree": 8, "disagree": 0}, "on_each_pair's_order": {"agree": 25, "disagree": 1, "too_close_to_tell": 2}}, "PBEsol against r²SCAN+rVV10": {"on_each_member's_sign": {"agree": 8, "disagree": 0}, "on_each_pair's_order": {"agree": 26, "disagree": 0, "too_close_to_tell": 2}, "mean_difference": 6.08, "mean_absolute_difference_as_percent_of_the_mean_size": 13.2, "mean_absolute_difference_in_changes_between_members_as_percent_of_their_mean_size": 7.5}, "HSE06 against r²SCAN+rVV10": {"on_each_member's_sign": {"agree": 8, "disagree": 0}, "on_each_pair's_order": {"agree": 25, "disagree": 1, "too_close_to_tell": 2}, "mean_difference": 21.4, "mean_absolute_difference_as_percent_of_the_mean_size": 46.7, "mean_absolute_difference_in_changes_between_members_as_percent_of_their_mean_size": 15.9}, "LDA against r²SCAN+rVV10": {"on_each_member's_sign": {"agree": 6, "disagree": 0}, "on_each_pair's_order": {"agree": 15, "disagree": 0}, "mean_difference": -3.92, "mean_absolute_difference_as_percent_of_the_mean_size": 9.2, "mean_absolute_difference_in_changes_between_members_as_percent_of_their_mean_size": 16.9}}}, {"quantity": "the baddeleyite-type phase's energy over the rutile one's, in meV per formula unit", "methods_and_checks": [{"for": ["n = 0"], "about": "DFT in VASP at 0 K, in small ordered cells, from structures that the learned potential PET-MAD proposed. Each functional has its own relaxations, but for HSE06, which is on the r²SCAN+rVV10 structures. Of the checks against measurements that bear on such cells, r²SCAN+rVV10 passed none and missed 1, as the members' records say. Every method here puts undoped anatase, brookite and α-PbO₂-type TiO₂ below rutile, though all three are measured to lie above it."}, {"for": ["n = 2 in 8 formula units, Ti₆Hf₂O₁₆", "n = 3 in 8 formula units, Ti₅Hf₃O₁₆", "n = 4 in 8 formula units, Ti₄Hf₄O₁₆", "n = 5 in 8 formula units, Ti₃Hf₅O₁₆", "n = 6 in 8 formula units, Ti₂Hf₆O₁₆"], "about": "DFT in VASP at 0 K, in small ordered cells, from structures that the learned potential PET-MAD proposed. Each functional has its own relaxations, but for HSE06, which is on the r²SCAN+rVV10 structures. Of the checks against measurements that bear on such cells, r²SCAN+rVV10 passed none and missed 1, as the members' records say. A doped cell is one arrangement in one shape of cell, either of which can decide the sign of a change. Every method here puts undoped anatase, brookite and α-PbO₂-type TiO₂ below rutile, though all three are measured to lie above it."}], "members": [{"member": "n = 0", "note": "From some starts the learned potential relaxed the baddeleyite-type cell into another structure, which it put about 88 meV per formula unit lower, so that cell is probably only metastable.", "r²SCAN+rVV10": 54.9, "PBEsol": 13.9, "LDA": -42.7, "HSE06": 126.3}, {"member": "n = 2 in 8 formula units, Ti₆Hf₂O₁₆", "note": "As the cell repeats, its added Hf atoms form endless rows of sites under 4.7 Å apart.", "r²SCAN+rVV10": 12.1, "PBEsol": -18.6, "LDA": -77.0, "HSE06": 85.5}, {"member": "n = 3 in 8 formula units, Ti₅Hf₃O₁₆", "note": "As the cell repeats, its added Hf atoms form endless rows of sites under 4.7 Å apart.", "r²SCAN+rVV10": -13.2, "PBEsol": -37.4, "LDA": -96.3, "HSE06": 58.6}, {"member": "n = 4 in 8 formula units, Ti₄Hf₄O₁₆", "note": "As the cell repeats, its added Hf atoms form an endless network of sites under 4.7 Å apart. The baddeleyite-type cell ends in another form in r²SCAN+rVV10 than in the LDA, so their values are for different structures, in which some distances differ by about 0.5 Å or more, even at one volume. The baddeleyite-type cell may be better seen as another phase, since in PBEsol 1 of its Ti's octahedra has twisted into a trigonal prism. The functionals end in different forms of the baddeleyite-type cell, whose framework's bonds number 52 in r²SCAN+rVV10, 55 in PBEsol and 56 in the LDA.", "r²SCAN+rVV10": -82.1, "PBEsol": -92.2, "LDA": -146.2, "HSE06": -31.0}, {"member": "n = 5 in 8 formula units, Ti₃Hf₅O₁₆", "note": "As the cell repeats, its remaining Ti atoms form endless rows of sites under 4.7 Å apart.", "r²SCAN+rVV10": -65.7, "PBEsol": -83.8, "LDA": -145.5, "HSE06": 8.8}, {"member": "n = 6 in 8 formula units, Ti₂Hf₆O₁₆", "note": "As the cell repeats, its remaining Ti atoms form endless rows of sites under 4.7 Å apart.", "r²SCAN+rVV10": -105.9, "PBEsol": -121.5, "LDA": -185.3, "HSE06": -30.7}], "agreement": {"margin": 1.5, "all methods": {"on_each_member's_sign": {"agree": 2, "disagree": 4}, "on_each_pair's_order": {"agree": 13, "disagree": 0, "too_close_to_tell": 2}}, "PBEsol against r²SCAN+rVV10": {"on_each_member's_sign": {"agree": 5, "disagree": 1}, "on_each_pair's_order": {"agree": 15, "disagree": 0}, "mean_difference": -23.3, "mean_absolute_difference_as_percent_of_the_mean_size": 41.8, "mean_absolute_difference_in_changes_between_members_as_percent_of_their_mean_size": 18.1}, "LDA against r²SCAN+rVV10": {"on_each_member's_sign": {"agree": 4, "disagree": 2}, "on_each_pair's_order": {"agree": 14, "disagree": 0, "too_close_to_tell": 1}, "mean_difference": -82.2, "mean_absolute_difference_as_percent_of_the_mean_size": 147.7, "mean_absolute_difference_in_changes_between_members_as_percent_of_their_mean_size": 17.5}, "HSE06 against r²SCAN+rVV10": {"on_each_member's_sign": {"agree": 4, "disagree": 2}, "on_each_pair's_order": {"agree": 14, "disagree": 0, "too_close_to_tell": 1}, "mean_difference": 69.6, "mean_absolute_difference_as_percent_of_the_mean_size": 125.0, "mean_absolute_difference_in_changes_between_members_as_percent_of_their_mean_size": 11.5}}}]}